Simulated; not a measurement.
{"material": "amorphous Mo₅₆Ni₃₂Nb₁₂", "nominal_atomic_percent": {"Mo": 56.0, "Nb": 12.0, "Ni": 32.0}, "how_its_cells_were_made": "The learned potential PET-MAD-S 1.6 cooled 6 melts of about 100 atoms (starting temperature 2000 to 2400 K) at 15 to 150 K/ps, with its pressure corrected to DFT's, to 45% of their starting temperature, and then to 300 K in a few ps. VASP, in r²SCAN at one k-point, without spin, then relaxed each glass's atoms and volume at 0 K. So fast a quench leaves more disorder than a real glass has, and the composition may really crystallise or unmix.", "cells": 6, "density": {"method": "The volume that VASP's r²SCAN gave after the learned potential's quench.", "known_error": "Against 31 measured amorphous metals it was 3% high on average, and its root-mean-square error in a change was 9%.", "g_per_cm3": 9.58}, "resistivity": {"method": "Calculated by the Kubo–Greenwood formula, in r²SCAN without spin, by our plane-wave PAW DFT code, at 500 eV on a shifted 3×3×3 mesh. The formula's delta function is broadened to a half-width of 0.1 eV at 1/e of its height. The cells' conductivities are averaged over the axes and then over the cells. The structure is VASP's relaxed one, with no thermal motion, so the temperature enters only by the Fermi function. Spin–orbit coupling, localisation beyond the cell, and a real sample's impurities, voids and surfaces are left out.", "known_error": "It narrowly missed our bar on 93 measured amorphous metals with under 40% of Mn, Fe and Co. It was about 10% low on average, and the root-mean-square error of the logarithm was 26% (32% among films), against 53% for one constant. By a split made afterwards, the 71 that are based on transition metals give 21% against 28%, with 83% of clearly different pairs in the right order, where our bar is 85%. All ten that measure over 300 µΩ cm came out at 0.4 to 0.7 of that. Only one of the 93 held nitrogen, and none was a boride or phosphide of an early transition metal.", "numerical_tests": "In tests on other cells, a 4×4×4 mesh moved seven resistivities by −2 to +7%. In PBEsol, 200 atoms moved three glasses' by about 1%, and raised a better conductor's by 19%. Our own sum on VASP's matrix elements agreed within 3% in three cells, in r²SCAN and PBEsol.", "cautions": ["Some of these results are doubtful; see the notes after them."], "at_300_k_microohm_cm": 115.0, "its_standard_error_over_the_cells": 1.0, "by_cell_microohm_cm": {"1": 112.0, "2": 111.0, "3": 115.0, "4": 119.0, "5": 116.0, "6": 116.0}, "at_other_broadenings_microohm_cm": {"0.05 eV": 116.0, "0.2 eV": 113.0, "0.4 eV": 110.0}, "notes_on_the_results": {"cautions": ["In cell 2, the program found no broadening at which the conductivity is level at 300 K.", "Among the checked alloys that were calculated at 100 to 200 µΩ cm, one constant did as well as this method (22%), so a small difference from another such alloy may not be real."]}}, "thermal_conductivity": {"method": "The electrons' part is from the same Kubo–Greenwood sums, in r²SCAN without spin, by our plane-wave PAW DFT code. The vibrations' part is by the harmonic theory of Allen and Feldman, in r²SCAN without spin, by our plane-wave PAW DFT code. That relaxed the atoms of cells 1 and 2 again, and found the force constants by perturbation theory, at 500 eV and Γ with the levels smeared by 0.2 eV. They were interpolated to 4×4×4 wavevectors, and the theory's delta function was given a standard deviation of 0.57 meV. The structure is frozen at every temperature. Anharmonicity and the long free paths of sound waves are left out.", "known_error": "It failed our check on 17 totals from laboratories, with a root-mean-square error of the logarithm of 44%, against 42% for a guess from one resistivity for all. Without one paper's three Fe–Sn films, whose values are indirect, those are 27 and 39%. By a split made afterwards, the seven non-magnetic ones, all bulk glasses of Zr or Pd, give 9 and 15%, but are too few to judge by. The electrons' part has the resistivity's error. In five non-magnetic glasses the vibrations' part was 0.4 to 0.8 of what the measured total leaves after the Wiedemann–Franz law. Only room temperature was compared.", "total_at_300_k_w_per_m_k": 7.23, "electrons_part_at_300_k_w_per_m_k": 6.42, "their_lorenz_number_v2_per_k2": 2.46e-08, "vibrations_part_at_300_k_w_per_m_k": 0.81, "total_by_temperature_w_per_m_k": {"100 K": 2.74, "150 K": 3.92, "200 K": 5.03, "250 K": 6.13, "300 K": 7.23, "400 K": 9.44, "500 K": 11.7, "600 K": 13.9}}, "thermopower": {"method": "The same Kubo–Greenwood sums, in r²SCAN without spin, by our plane-wave PAW DFT code.", "known_error": "It isn't converged in the mesh or the broadening, and halving or doubling that flipped its sign in about a third of 270 alloys. In three papers' nine glasses, eight of them based on Ca or Ga, its sign was right, and its root-mean-square error was 4 µV/K, against 6 for guessing zero. It didn't follow their changes with composition.", "at_300_k_microvolt_per_k": 1.5, "its_standard_error_over_the_cells": 0.9, "at_other_broadenings_microvolt_per_k": {"0.05 eV": 2.8, "0.2 eV": 1.0}}, "density_of_states": {"method": "Our sums over the same levels, in r²SCAN without spin, by our plane-wave PAW DFT code, each broadened by exp(−x²/s²) with s = 0.15 eV, and counting both spins.", "known_error": "It wasn't checked against measurements. A measured Sommerfeld coefficient is larger than the bare one, by the electrons' coupling to vibrations and spins.", "at_the_fermi_level_per_ev_and_atom": 0.88, "bare_sommerfeld_coefficient_mj_per_k2_and_mole_of_atoms": 2.1, "by_depth_below_the_fermi_level_per_ev_and_atom": {"0.5 eV": 1.08, "1 eV": 1.3, "1.5 eV": 1.47, "2 eV": 1.57, "2.5 eV": 1.7, "3 eV": 1.78, "3.5 eV": 1.4, "4 eV": 1.09, "4.5 eV": 1.14, "5 eV": 0.65, "5.5 eV": 0.27, "6 eV": 0.16, "6.5 eV": 0.11, "7 eV": 0.07, "7.5 eV": 0.05, "8 eV": 0.02}}, "thermodynamics": {"method": "Our harmonic sums over the modes of cells 1 and 2, in r²SCAN without spin, by our plane-wave PAW DFT code, at constant volume and with no part for electrons or spins.", "known_error": "They weren't checked against measurements. They leave out anharmonicity, expansion, the glass transition and the configurational entropy.", "heat_capacity_j_per_g_k": {"100 K": 0.183, "150 K": 0.235, "200 K": 0.26, "250 K": 0.272, "300 K": 0.28, "400 K": 0.288, "500 K": 0.291, "600 K": 0.293}, "vibrational_entropy_at_300_k_j_per_k_and_mole_of_atoms": 32.7, "zero_point_energy_mev_per_atom": 32.1}, "notes_on_the_results": {"remarks": ["1 of the 6 melts showed Bragg peaks at first, and ended amorphous only when cooled again, faster."]}, "run_times": ["r²SCAN ground state and Kubo–Greenwood sums in our DFT code, 6 runs (100 atoms): 306 to 389 s each on 16 vCPUs (AMD EPYC).", "r²SCAN relaxation, perturbation theory and Allen–Feldman sums in our DFT code, 2 runs (100 atoms): 890 to 906 s each on 16 vCPUs (AMD EPYC)."]}